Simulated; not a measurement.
{"formula": "Co2Fe3P6TeO24", "space_group": "P1", "property": "orbital make-up of the electronic states", "method": {"name": "r²SCAN+U (U = 2.3 eV on Co and 2.5 eV on Fe), with Löwdin's projections of the states", "program": "our DFT code", "known_error": "In our tests on eleven compounds of Cr to Ni, VASP's U, which acts on other orbitals than our DFT code's, gave the d states 1 to 9 points more of the valence edge, in one made the lowest empty state another band's, and moved the d states' centre up by up to 0.4 eV and the anion's p down by up to 0.6 in the five where those were compared, while another choice of orbitals often changes a share by 10 to 60% of itself."}, "notes": ["Our DFT code projects the states on free atoms' orbitals, made orthogonal by Löwdin's method, and our own script averages over energy, so counts and shares are approximate.", "A shell's centre is the mean energy of the middle 80% of its filled states, over all its element's atoms, and its marks are the means around their 10% and 90% points. Its count includes its share of the bonds, so a formally empty shell has one too.", "What a shell has below the lowest energy that is counted, as in the 2s bands of N, O and F, is left out, so its count can be short.", "Energies are from the valence-band top, and states are counted down to −12 eV, or −17 for Te 5s. A shell may have gaps between its marks, so its centre is a mean and needn't be a level. Weight in a distant band can pull a mark far out, and the centre too.", "The U lowers the filled states of the shell that it acts on and raises the empty ones, so these figures depend on its size.", "The shares of the highest filled and the lowest empty state are means over any states that are degenerate with them. Those within 0.3 eV can differ, since a flatter band nearby can outweigh that state.", "The rest of the states lies in shells that aren't named, such as most elements' outer s, or in no orbital, as between the atoms. Most metals' empty p shells aren't projected on, so their neighbours' counts and shares take in part of that weight.", "These states are calculated without spin–orbit coupling, which would split Te 5p.", "The remaining notes are on the crystal's structure and ground state.", "In our tests on oxides, the gap in r²SCAN with a U missed measured ones by 0.5 eV on average, and was about as often too wide as too narrow.", "r²SCAN+U can choose the wrong magnetic order, or give one to a crystal that really has none.", "With a U, an order of the d orbitals can distort a crystal far more than it really does."], "caution": "The crystal's structure or ground state is in some doubt; see the notes after the results.", "structure": {"cell": {"a": 8.452, "b": 8.47, "c": 8.471, "alpha": 61.25, "beta": 61.28, "gamma": 61.28}, "sites": [["Co", "1a", 0, 0, 0], ["Co", "1a", 0.4941, 0.496, 0.4991], ["Fe", "1a", 0.1462, 0.1459, 0.1457], ["Fe", "1a", 0.3566, 0.3551, 0.3546], ["Fe", "1a", 0.8542, 0.8534, 0.8538], ["P", "1a", 0.0533, 0.7534, 0.4428], ["P", "1a", 0.2463, 0.5487, 0.9585], ["P", "1a", 0.4442, 0.0536, 0.753], ["P", "1a", 0.5493, 0.9578, 0.2466], ["P", "1a", 0.7532, 0.4432, 0.0538], ["P", "1a", 0.9598, 0.2456, 0.5492], ["Te", "1a", 0.6471, 0.645, 0.6463], ["O", "1a", 0.0757, 0.907, 0.2465], ["O", "1a", 0.0933, 0.7452, 0.93], ["O", "1a", 0.1124, 0.3151, 0.5126], ["O", "1a", 0.1905, 0.3888, 0.9906], ["O", "1a", 0.2429, 0.5889, 0.4454], ["O", "1a", 0.2467, 0.077, 0.9053], ["O", "1a", 0.3144, 0.512, 0.112], ["O", "1a", 0.3898, 0.9906, 0.1893], ["O", "1a", 0.4165, 0.5589, 0.7565], ["O", "1a", 0.4476, 0.2419, 0.5871], ["O", "1a", 0.4601, 0.9006, 0.6876], ["O", "1a", 0.5117, 0.1111, 0.3151], ["O", "1a", 0.5585, 0.7556, 0.4165], ["O", "1a", 0.5876, 0.446, 0.2418], ["O", "1a", 0.6056, 0.988, 0.8234], ["O", "1a", 0.6882, 0.4567, 0.9014], ["O", "1a", 0.7468, 0.9296, 0.0941], ["O", "1a", 0.7564, 0.4142, 0.56], ["O", "1a", 0.822, 0.6061, 0.9862], ["O", "1a", 0.9024, 0.6864, 0.4561], ["O", "1a", 0.907, 0.2471, 0.0769], ["O", "1a", 0.9328, 0.0918, 0.7457], ["O", "1a", 0.9843, 0.8225, 0.6056], ["O", "1a", 0.9936, 0.189, 0.3893]], "relaxed_in": "r²SCAN+U (U = 2.3 eV on Co and 2.5 eV on Fe)", "starting_structure": "a calculated one from the Materials Project"}, "values": {"filled_shells": {"Co 3d": {"electrons_per_atom": 7.1, "centre_eV": -3.23, "lower_mark_eV": -5.9, "upper_mark_eV": -1.2}, "Fe 3d": {"electrons_per_atom": 5.6, "centre_eV": -6.43, "lower_mark_eV": -8.5, "upper_mark_eV": -2.6}, "P 3p": {"electrons_per_atom": 1.0, "centre_eV": -5.94, "lower_mark_eV": -8.1, "upper_mark_eV": -3.1}, "Te 5s": {"electrons_per_atom": 1.3, "centre_eV": -9.68, "lower_mark_eV": -13.1, "upper_mark_eV": -0.1}, "Te 5p": {"electrons_per_atom": 1.6, "centre_eV": -7.58, "lower_mark_eV": -10.0, "upper_mark_eV": -3.5}, "O 2p": {"electrons_per_atom": 5.0, "centre_eV": -3.81, "lower_mark_eV": -7.8, "upper_mark_eV": -1.3}}, "shares_within_0.3_eV_of_the_valence_band_top_percent": {"O 2p": 63, "Te 5s": 24, "Te 5p": 3, "Fe 3d": 2, "P 3p": 1, "Co 3d": 1, "the rest": 6}, "shares_within_0.3_eV_of_the_conduction_band_bottom_percent": {"O 2p": 61, "Te 5s": 26, "P 3p": 2, "Te 5p": 1, "Co 3d": 1, "Fe 3d": 1, "the rest": 7}, "shares_of_the_highest_filled_state_percent": {"O 2p": 65, "Te 5s": 24, "Te 5p": 3, "P 3p": 1, "Fe 3d": 1, "Co 3d": 1, "the rest": 6}, "shares_of_the_lowest_empty_state_percent": {"O 2p": 57, "Te 5s": 27, "P 3p": 3, "Te 5p": 1, "Co 3d": 1, "the rest": 12}, "other_spins_edge_below_the_valence_band_top_eV": 0.73, "other_spins_edge_above_the_conduction_band_bottom_eV": 1.59, "top_and_bottom_have_opposite_spins": true}, "ground_state": {"method": "r²SCAN+U", "program": "our DFT code", "energy_above_hull_meV_per_atom": 45, "magnetic_order": "ferrimagnetic", "kind_of_order_is_decided_in_this_method": false}, "notes_on_the_results": {"notes": ["The remaining notes are on the crystal's structure and ground state.", "The crystal's structure is within 0.1 Å of space group R3.", "The crystal's relaxation began in space group R3 with 36 atoms in the primitive cell, and didn't keep that symmetry.", "The magnetic order is undecided, since the lowest states are too close to rank with confidence.", "The electrons with a U may settle in several states, and this is the lowest that a search found in this cell."]}, "run_times": {"this_property": ["Our DFT code, r²SCAN+U single point with density of states (36 atoms, 4×4×4 k-mesh, 8×8×8 k-mesh for the density of states, spin-polarised): 14 min on 16 vCPUs (AMD EPYC)."]}}